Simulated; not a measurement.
{"formula": "PrPtSn", "space_group": "P-62m", "property": "plasma frequency and Fermi velocity", "method": {"name": "r²SCAN", "program": "Our DFT code and BoltzTraP2 26.3.1", "known_error": "In our tests on 28 metals, its plasma frequencies missed the measured ones by 13% in the median and were mostly too high, most of all in the magnets Fe and FeSn, at 1.7 and 2.6 times the measured."}, "notes": ["BoltzTraP2 interpolated the bands from 108 irreducible k-points. The sums over the Fermi surface are at 300 K, without spin–orbit coupling. The plasma frequency is Drude's, unscreened. All electrons are taken to have one mean free path λ, which isn't calculated. Correlations that make electrons heavier are left out.", "The remaining notes are on the crystal's structure and ground state.", "Pr is calculated as trivalent, with its 4f electrons held in the core, so their moment and levels are left out. Its PAW file is pslibrary's, regenerated with an added f projector that was set by agreement with VASP.", "The ground state's values with spin–orbit coupling are our DFT code's without it, plus the changes that VASP finds in r²SCAN, since our DFT code can't add it with our PAW files that hold 4f electrons in the core."], "values": {"plasma_frequency_eV": 2.45, "rms_fermi_velocity_1e5_m_per_s": 4.33, "resistivity_times_mean_free_path_1e-16_ohm_m2": 36.5, "lowest_plasma_frequency_eV": 1.97, "highest_plasma_frequency_eV": 3.2, "resistivity_times_mean_free_path_along_best_axis_1e-16_ohm_m2": 21.5, "resistivity_times_mean_free_path_along_worst_axis_1e-16_ohm_m2": 56.2}, "structure": {"cell": {"a": 7.642, "c": 4.158}, "sites": [["Pr", "3f", 0.4108, 0, 0], ["Pt", "1a", 0, 0, 0], ["Pt", "2d", "1/3", "2/3", 0.5], ["Sn", "3g", 0.7488, 0, 0.5]], "relaxed_in": "r²SCAN", "starting_structure": "a calculated one from the Materials Project"}, "ground_state": {"method": "r²SCAN", "program": "our DFT code", "energy_above_hull_meV_per_atom": 0, "magnetic_order_without_4f_moments": "none"}, "notes_on_the_results": {"notes": ["The plasma frequency is 1.97 eV in the ab plane and 3.20 along c, with a root mean square of 2.45. On their own k-mesh, these sums have 0.29 states per eV and atom at the Fermi level.", "The resistivity times λ is 56.2 × 10⁻¹⁶ Ω m² in the ab plane and 21.5 along c, with a harmonic mean of 36.5."]}, "run_times": {"this_property": ["Our DFT code, r²SCAN single point with band energies (9 atoms, 250 k-points, bands at 42 k-points): 26 s on 4 vCPUs (AMD EPYC).", "Our DFT code, r²SCAN single point with band energies, 2 runs (9 atoms, 250 k-points): 13 s (bands at 108 k-points) and 22 s (bands at 320 k-points) on 16 vCPUs (AMD EPYC).", "BoltzTraP2, band interpolation and Boltzmann transport, 2 runs (9 atoms, 7 bands): 4 s (108 irreducible k-points) and 8 s (42 irreducible k-points) on 4 vCPUs (AMD EPYC).", "Together these used 12 vCPU-minutes."]}}